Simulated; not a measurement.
{"formula": "Ca2IrPd3Ge4", "space_group": "P-4m2", "property": "electric field gradients and quadrupole couplings", "method": {"name": "r²SCAN", "program": "our DFT code", "known_error": "These runs use's own PAW data, which differ from the ground state's."}, "notes": ["The gradients are for atoms at rest. Vzz is the tensor's principal value of largest size. A coupling is the size of eQVzz/h, for the isotope's tabulated quadrupole moment Q (Stone, IAEA, INDC(NDS)-0833, 2021). A site's number counts its element's sites in the structure's order.", "Spin–orbit coupling is left out, which can move the gradients at and beside Ir. In our tests it moved some heavy elements' by next to nothing, and Bi's in Bi₂Se₃ by over half."], "caution": "Some of these results are doubtful; see the notes after them.", "values": {"sites": {"Ca": {"Vzz_1e21_V_per_m2": 0.7, "asymmetry": 0.39, "isotope": "43Ca", "quadrupole_coupling_size_MHz": 0.695, "highest_NQR_line_MHz": 0.147}, "Ir": {"Vzz_1e21_V_per_m2": -0.57, "asymmetry": 0.0, "Vzz_axis": "along c", "isotope": "191Ir", "quadrupole_coupling_size_MHz": 11.3, "highest_NQR_line_MHz": 5.66}, "Pd1": {"Vzz_1e21_V_per_m2": 3.98, "asymmetry": 0.0, "isotope": "105Pd", "quadrupole_coupling_size_MHz": 63.6, "highest_NQR_line_MHz": 19.1}, "Pd2": {"Vzz_1e21_V_per_m2": -3.7, "asymmetry": 0.0, "isotope": "105Pd", "quadrupole_coupling_size_MHz": 59.0, "highest_NQR_line_MHz": 17.7}, "Ge1": {"Vzz_1e21_V_per_m2": -10.2, "asymmetry": 0.0, "isotope": "73Ge", "quadrupole_coupling_size_MHz": 48.3, "highest_NQR_line_MHz": 8.05}, "Ge2": {"Vzz_1e21_V_per_m2": -10.4, "asymmetry": 0.0, "isotope": "73Ge", "quadrupole_coupling_size_MHz": 49.5, "highest_NQR_line_MHz": 8.25}, "Ge3": {"Vzz_1e21_V_per_m2": 5.57, "asymmetry": 0.72, "isotope": "73Ge", "quadrupole_coupling_size_MHz": 26.4, "highest_NQR_line_MHz": 4.2}}}, "structure": {"cell": {"a": 4.143, "c": 10.708}, "sites": [["Ca", "2g", 0, 0.5, 0.2518], ["Ir", "1a", 0, 0, 0], ["Pd", "1b", 0.5, 0.5, 0], ["Pd", "2g", 0, 0.5, 0.6386], ["Ge", "1c", 0.5, 0.5, 0.5], ["Ge", "1d", 0, 0, 0.5], ["Ge", "2g", 0, 0.5, 0.8702]], "relaxed_in": "r²SCAN", "starting_structure": "a calculated one from the Alexandria database"}, "ground_state": {"method": "r²SCAN", "program": "our DFT code", "energy_above_hull_meV_per_atom": 33, "magnetic_order": "none"}, "notes_on_the_results": {"notes": ["At Ir, a coarser mesh of k-points changes the gradient by 19%.", "By Löwdin's projections in our DFT code, Ir's d orbitals hold 8.10 electrons, and dxy + dx²−y² − (dxz + dyz)/2 − dz² is −0.14, with z along the axis of Vzz. These counts move charge from anions to cations, so they compare only between sites with like neighbours, and to about 0.03 electron. A positive imbalance makes Vzz more positive, but uneven p orbitals, which aren't counted, often outweigh it.", "The gradient at Pd1 and Pd2 is what is left of large parts that cancel. In our repeats of gradients over 0.3 × 10²¹ V/m² that passed our other checks, our DFT code's and VASP's sizes differed by over a quarter at 3 of 36 sites of Pd.", "The gradient at Ir is less sure than the known error says.", "At Ca, Pd1, Pd2, Ge1, Ge2 and Ge3, a coarser mesh of k-points may change the gradient by up to a quarter, or by 0.04 × 10²¹ V/m² where it is small."]}, "run_times": {"this_property": ["Our DFT code, r²SCAN single point with electric field gradients (10 atoms, 2,250 k-points): 2.9 min on 4 vCPUs (Intel Xeon).", "Our DFT code, r²SCAN single point with electric field gradients on a coarser k-mesh as a check (10 atoms, 968 k-points): 2.7 min on 4 vCPUs (Intel Xeon).", "Our DFT code, r²SCAN single point (10 atoms, 486 k-points): 44 s on 4 vCPUs (AMD EPYC).", "Together these used 25 vCPU-minutes."]}}